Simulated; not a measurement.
{"material": "amorphous Sb₂₈Se₅₂S₂₀", "nominal_atomic_percent": {"S": 20.0, "Sb": 28.0, "Se": 52.0}, "how_its_cells_were_made": "A learned potential (a NEP) cooled 6 melts of about 100 atoms (starting temperature 1200 K) at 0.7 K/ps, under 0.3 GPa, and another, PET-MAD, annealed them. VASP, in r²SCAN+rVV10 without spin, then relaxed each glass's atoms and volume at 0 K. The melts were cooled under a load, which was chosen to bring six trial glasses near their measured densities. So fast a quench leaves more disorder than a real glass has, and the composition may really crystallise or unmix.", "cell": "Number 6 of 6. One cell's values scatter about the glass's.", "atoms_in_the_cell": {"S": 20, "Sb": 28, "Se": 52}, "structure": {"method": "A learned potential's quench, last relaxed in r²SCAN+rVV10 by our DFT code.", "cubic_cell_side_angstrom": 14.395, "positions_angstrom": {"S": [[10.44, 3.37, 12.4], [7.6, 3.17, 4.18], [12.21, 10.41, 10.1], [5.36, 12.09, 11.11], [1.46, 12.0, 14.1], [2.21, 9.48, 3.36], [8.03, 7.04, 3.54], [12.85, 3.82, 6.2], [1.82, 4.02, 13.69], [9.08, 5.82, 0.13], [4.73, 5.64, 10.19], [1.58, 13.51, 6.79], [8.88, 1.24, 6.92], [8.06, 13.5, 0.43], [1.81, 2.95, 5.19], [1.77, 8.13, 13.23], [5.09, 7.83, 3.09], [12.5, 13.11, 4.97], [7.53, 8.26, 12.35], [8.78, 0.2, 10.28]], "Sb": [[9.17, 12.26, 2.29], [0.77, 4.61, 6.66], [11.77, 6.04, 6.06], [9.84, 9.1, 11.62], [8.29, 4.6, 12.44], [3.42, 1.77, 6.66], [9.77, 2.85, 5.27], [13.71, 4.82, 3.12], [11.3, 9.58, 8.0], [13.69, 11.33, 3.74], [4.15, 12.18, 8.83], [0.64, 14.11, 1.13], [7.8, 11.0, 8.37], [5.5, 13.07, 5.2], [9.69, 2.08, 9.05], [8.8, 8.22, 5.58], [6.4, 11.65, 0.02], [10.77, 12.78, 10.05], [7.51, 1.48, 2.37], [12.91, 10.5, 14.0], [6.02, 5.91, 4.39], [14.36, 12.64, 8.48], [5.36, 3.32, 9.54], [4.69, 9.05, 6.43], [10.71, 7.9, 2.0], [9.46, 1.27, 13.34], [2.84, 11.19, 1.52], [0.74, 8.9, 8.55]], "Se": [[1.55, 12.79, 3.37], [2.97, 11.86, 6.19], [7.65, 7.51, 0.03], [5.21, 9.73, 8.88], [12.66, 12.29, 1.52], [4.7, 12.96, 1.59], [13.21, 4.57, 11.67], [0.37, 6.48, 4.87], [14.19, 6.38, 1.04], [2.36, 0.3, 10.04], [8.89, 8.6, 8.97], [7.4, 10.43, 5.72], [8.15, 13.95, 4.12], [2.91, 7.55, 2.73], [13.08, 0.52, 7.46], [11.2, 5.42, 3.28], [13.41, 1.87, 9.35], [0.29, 7.83, 11.69], [4.48, 0.91, 4.45], [4.77, 3.96, 7.11], [3.22, 0.28, 12.26], [2.01, 3.37, 1.43], [2.87, 1.2, 1.3], [11.33, 5.3, 10.21], [0.64, 5.61, 10.77], [1.79, 10.78, 9.92], [13.93, 10.62, 6.8], [11.94, 12.69, 12.78], [5.47, 14.2, 11.7], [13.74, 1.43, 2.83], [12.36, 6.78, 8.75], [10.22, 12.02, 7.51], [13.33, 8.37, 1.95], [11.86, 0.24, 3.46], [1.3, 2.38, 9.39], [5.04, 5.55, 12.39], [6.3, 7.0, 6.78], [7.87, 3.96, 9.48], [7.1, 2.41, 13.3], [8.84, 11.48, 11.29], [3.81, 3.57, 12.87], [2.61, 7.61, 7.34], [9.88, 2.01, 1.49], [10.61, 9.59, 4.0], [4.4, 9.32, 0.16], [6.15, 13.63, 7.64], [3.41, 9.55, 12.45], [10.38, 10.01, 14.32], [13.99, 13.52, 11.93], [14.29, 0.99, 13.24], [7.38, 10.41, 2.09], [9.49, 4.96, 6.77]]}}, "density": {"method": "The volume that VASP's r²SCAN+rVV10 gave after the learned potential's quench.", "known_error": "It was about 4% under the measured density in 32 chalcogenide glasses and films.", "g_per_cm3": 4.54}, "thermal_conductivity": {"method": "Calculated by the harmonic theory of Allen and Feldman, in r²SCAN+rVV10 without spin, by our plane-wave PAW DFT code. That relaxed the cell's atoms again at its volume, to 0.003 eV/Å, and found its force constants by perturbation theory, at 300 eV and Γ. They were interpolated to 4×4×4 wavevectors. The long-ranged forces of the Born charges are left out in this cell, where the filled and empty levels at that k-point, which may be a defect's, lie within 0.5 eV, and the levels there are smeared by 0.05 eV. A mode's diffusivity sums its couplings to the others by the heat flux, and we gave that sum's delta function a Gaussian's standard deviation of 0.37 meV, which is four spacings of the lower half of the modes. The modes have Bose–Einstein statistics, and the structure is frozen at every temperature. Anharmonicity, the long free paths of sound waves, any electrons' heat and a film's interfaces are left out.", "known_error": "It usually reads low, and it failed its check on changes. For about 35 chalcogenide glasses and films at room temperature, it gave a median of about 0.75 of the measured value, and 0.6 to 1.15 for eight in ten. Most bulk selenides read about 0.7, as did Ge₂Sb₂Te₅, the best-measured film, while one laboratory's films and two Te-rich glasses mostly read high. It followed the changes among bulk Ge–Ga–Se glasses, but among like tellurides it did worse than assuming none. Other temperatures are unchecked, and many such glasses soften or crystallise below 600 K.", "at_300_k_w_per_m_k": 0.157, "along_x_y_and_z_at_300_k_w_per_m_k": [0.161, 0.138, 0.171], "by_temperature_w_per_m_k": {"100 K": 0.143, "150 K": 0.151, "200 K": 0.154, "250 K": 0.156, "300 K": 0.157, "400 K": 0.157, "500 K": 0.158, "600 K": 0.158}}, "run_times": ["r²SCAN+rVV10 relaxation, perturbation theory and Allen–Feldman sums in our DFT code (100 atoms): 925 s on 16 vCPUs (AMD EPYC)."]}